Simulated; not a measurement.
{"formula": "Rb2Na3ReO6", "space_group": "C2/m", "property": "point defect", "of": {"defect": "interstitial Na"}, "method": {"name": "r²SCAN supercell at one k-point, searched from several starting structures in PBEsol, corrected for its size, and set against HSE06's band edges", "program": "VASP 6.6.1, with our DFT code for the band edges and the permittivity, and pydefect 0.10.1 for the correction"}, "notes": ["Charges from +1 to −1 were calculated, in a supercell of 48 atoms whose images lie 9.6 Å apart. There, at one mean-value k-point, away from Γ, VASP relaxed seven defect structures with PBEsol, and then, with r²SCAN, the best at each charge that the defect held. A relaxation stops, often at its first step in the second functional, once it is predicted to gain under 4 meV more in the first or 8 meV in the second, and that gain is counted. One that runs out of steps may have up to 50 meV left. The size correction (after Kumagai and Oba) uses a static permittivity of 10.0 to 17.6 by axis.", "Only its likeliest places were calculated, so a lower one may have been missed. Only the nearest neighbours are listed, so longer bonds may be left out. HSE06 often makes so wide a gap too narrow, by a few tenths of an eV or, in the widest, by over 2 eV, so levels may lie further from one edge or both than is given, and one just inside the true gap may be missed. The edges' error also passes into the formation energies of charged states, and of those with a shallow or localised carrier.", "The remaining notes are on the crystal's structure and ground state.", "The gap in r²SCAN is typically 20 to 30% too narrow, by our tests."], "values": {"host_band_gap_eV": 3.54, "stable_charges": [1, 0], "further_charges_may_be_stable": true, "transition_levels": [{"charges": "+1/0", "above_valence_band_eV": 2.47, "below_conduction_band_eV": 1.07, "kind": "electron localised at the defect"}], "formation_energy_with_fermi_level_at_valence_band_top_eV": {"+1": -2.25, "0": 0.22}, "formation_energy_with_fermi_level_in_mid_gap_eV": -0.48, "growth_for_these_energies": {"favours_the_defect": "most", "chemical_potentials_from_elements_at_0_K_eV": {"Na": -0.37}, "in_equilibrium_with": ["the phases into which the crystal would decompose, in its place", "solid Na₅ReO₆ from the Materials Project", "solid Rb₅ReO₆ (structure by analogy)", "solid Na₂O from the Materials Project", "solid Rb₃ReO₄ (structure by analogy)"]}, "opposite_growth": {"chemical_potentials_from_elements_at_0_K_eV": {"Na": -1.58}, "in_equilibrium_with": ["the phases into which the crystal would decompose, in its place", "O₂ gas at 1000 K and 1 bar", "solid Na₅ReO₆ from the Materials Project", "solid Rb₅ReO₆ (structure by analogy)", "solid Rb₃ReO₅ (structure by analogy)"], "adds_to_formation_energy_eV": 1.21}, "unpaired_electrons": {"+1": 0, "0": 1}, "capture_of_a_carrier": {"charge_before": 0, "captures": "hole", "zero_phonon_line_eV": 2.47, "relaxation_energy_eV": 0.82, "mean_phonon_energy_meV": 75, "huang_rhys_factor": 10.9, "classical_barrier_to_nonradiative_capture_eV": 0.83, "emission_peak_if_radiative_eV": 1.65, "emission_width_at_300_K_eV": 0.62}}, "structure": {"cell": {"a": 5.78, "b": 10.392, "c": 6.466, "beta": 115.15}, "sites": [["Rb", "4g", 0, 0.3251, 0], ["Na", "2a", 0, 0, 0], ["Na", "4h", 0, 0.1659, 0.5], ["Re", "2d", 0, 0.5, 0.5], ["O", "4i", 0.3033, 0, 0.6673], ["O", "8j", 0.2179, 0.371, 0.6952]], "relaxed_in": "r²SCAN", "starting_structure": "a calculated one from the Open Quantum Materials Database"}, "ground_state": {"method": "r²SCAN", "program": "our DFT code", "energy_above_hull_meV_per_atom": 43, "magnetic_order": "none"}, "notes_on_the_results": {"notes": ["Aligned by the mean electrostatic potential, HSE06's valence-band top lies 0.73 eV below r²SCAN's, and its conduction-band bottom 0.31 eV above r²SCAN's, whose gap is 2.50 eV with the supercell's settings. These values leave out spin–orbit coupling, which narrows the ground state's gap by 0.05 eV. Unless it is said below, a deep level stays put while those edges move, so its depth changes by that edge's shift.", "At the level (+1/0) the electron is localised on a single Re (one with 6 O neighbours). Its energy is taken from the orbital that it fills, in the distorted cell with that orbital empty, since r²SCAN would spread it out, and moves with the conduction-band bottom from r²SCAN to HSE06. It isn't known whether the defect can turn negative, since no starting structure put a second electron into the first one's distortion.", "At a charge of +1, it has 4 O at 2.10 to 2.47 Å, and one Na atom has moved 1.2 Å away from it. At a charge of 0 the defect has the localised electron. 66% of its orbital is on one Re, with 29% in all on four O nearby. The Re's 6 bonds to O, of 1.86 to 1.94 Å, lengthen by between 0.00 and 0.09 Å. Farther out, one Na at 3.97 Å moves most, by 0.18 Å inwards.", "These energies put the crystal 43 meV per atom above its competing phases of other formulas, so it is taken as level with them, which narrows the chemical potentials' range or fixes them. From its element at 0 K, whatever else that would form, it costs 0.37 eV less.", "At a charge of 0 the defect can capture a hole from the valence-band top, which frees 2.47 eV. The atoms then move, by 2.0 amu^½ Å in mass-weighted distance, and give 0.82 eV to phonons, so the emission peaks at 1.65 eV. Of that relaxation, 0.41 eV is the correction for the cell's size, mostly for the ions' polarisation beyond it. The motion and its forces are only those within the cell. By the forces that set off that motion, the phonons' mean energy is 75 meV, and so the Huang–Rhys factor is 11. That makes the band 0.58 eV wide at half its height in the cold, and 0.62 eV at 300 K. The two states' parabolas cross 0.83 eV up, which is the classical barrier to capture without light. Any error in HSE06's gap passes into these energies. Stiff modes rule the phonons' mean energy, so the Huang–Rhys factor is a lower bound. The hole is taken from its band's edge, though by this method it first traps itself in this crystal, by 1.04 eV, which would lower the zero-phonon line by as much. In our tests in GaN, this method's emission peaks were 0.15 to 0.9 eV too low.", "By this method an electron also traps itself in the perfect crystal, by 0.60 eV, so no more than the rest of its depth binds it to the defect.", "O₂ is taken as no richer than at 1000 K and 1 bar, and all else is at 0 K. With the Fermi level less than 2.25 eV above the valence-band top its energy is below zero, so it would form until it had pushed the Fermi level back."], "on_the_method": {"known_error": "This sort of defect wasn't checked systematically, but donors' levels deeper than 0.1 eV were 0.4 eV from measured ones on average, and anion vacancies' 0.6 eV; formation energies were 0.5 eV off for Schottky and Frenkel pairs, nearly all in halides, and a like calculation of neutral oxygen vacancies was 0.8 eV off."}}, "run_times": {"this_property": ["Our DFT code, r²SCAN single point (12 atoms, 4×4×4 k-mesh): 11 s on 4 vCPUs (Intel Xeon).", "Our DFT code, HSE06 single point (12 atoms, 4×4×4 k-mesh): 22 s on 16 vCPUs (AMD EPYC).", "Our DFT code, r²SCAN single point with band energies (12 atoms, 5×5×5 k-mesh, bands at 4 k-points): 13 s on 4 vCPUs (Intel Xeon).", "Our DFT code, r²SCAN DFPT Γ-point phonons, permittivity and Born charges with their ground state (12 atoms, 100 k-points, further k-points of its own for the field's response): 41 s on 16 vCPUs (Intel Xeon).", "pydefect, finite-size charge corrections, 10 runs: 2 to 3 s each on 4 vCPUs, summing to 23 s.", "Its runs, timed or not, include those on the perfect crystal, and any on an element, but not those behind its hull of competing phases."]}}